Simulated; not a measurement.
{"formula": "NaRhO2", "space_group": "R-3m", "property": "doping limits", "method": {"name": "r²SCAN supercells of the charged native defects, at one k-point, corrected for their size, and set against HSE06's band edges", "program": "VASP 6.6.1, with our DFT code for the band edges and the permittivity, and pydefect 0.10.1 for the correction", "known_error": "Where two crystals' limits differed by 0.75 eV or more, the one with the lower value had reached the higher measured carrier density in 26 of 26 p-type pairs, mostly against three oxides, and 36 of 47 n-type ones, and in wide gaps the limits can be too hopeful by 0.7 eV or more."}, "notes": ["The limits are from vacancies of Na, Rh and O; interstitial Na, Rh and O; the antisites O on Na, O on Rh, Na on O, Rh on O, Rh on Na and Na on Rh. Net charges are in brackets, with any spin. With its electrons paired, each is taken at its usual charges, or, if it has none, at growing charges of both signs, up to one that is too great for it, and beyond 4 only as far as its ions' full charges lead. Unpaired electrons are tried where one of those states has a level for them. A listed state needn't be the defect's stable one anywhere in the gap, and at a high charge may include carriers that the host traps beside it. The supercell has 80 atoms, and its images lie 10.3 Å apart. There, at one mean-value k-point, away from Γ, VASP relaxed 63 defect structures with PBEsol, and then, with r²SCAN, each defect's best at each charge that it held. A relaxation stops, often at its first step in the second functional, once it is predicted to gain under 4 meV more in the first or 8 meV in the second, and that gain is counted. One that runs out of steps may have up to 50 meV left. The size correction (after Kumagai and Oba) uses a static permittivity of 6.0 to 11.0 by axis.", "A limit is the Fermi level at which the first of these native defects costs nothing, and says nothing of whether a dopant dissolves or is shallow.", "The remaining notes are on the crystal's structure and ground state.", "In our tests on compounds of Rh, Ir, Pd, Pt or Au with oxygen or a halogen, the gap in r²SCAN was typically 30 to 50% narrower than HSE06's, which may itself be too wide."], "caution": "Some of these results are doubtful; see the notes after them.", "structure": {"cell": {"a": 3.116, "c": 15.318}, "sites": [["Na", "3a", 0, 0, 0], ["Rh", "3b", 0, 0, 0.5], ["O", "6c", 0, 0, 0.2337]], "relaxed_in": "r²SCAN", "starting_structure": "a measured one from the Crystallography Open Database"}, "values": {"host_band_gap_eV": 3.22, "p_type_limit_above_valence_band_eV": -2.42, "n_type_limit_below_conduction_band_eV": 1.08, "growth_for_these_limits": "the best for each doping", "are_only_lower_bounds": true}, "ground_state": {"method": "r²SCAN", "program": "our DFT code", "energy_above_hull_meV_per_atom": 0, "magnetic_order": "none"}, "notes_on_the_results": {"notes": ["Aligned by the mean electrostatic potential, HSE06's valence-band top lies 1.01 eV below r²SCAN's, and its conduction-band bottom 0.52 eV above r²SCAN's, whose gap is 1.69 eV with the supercell's settings. In compounds of Rh, HSE06's gap may err either way, and the limits with it, which we haven't checked. The chemical potentials are bounded by the crystal's competing phases, calculated in our DFT code with r²SCAN at 0 K, and by O₂ at 1000 K and 1 bar, with free energies from CODATA and the NIST-JANAF tables. Any lower form of its own formula is ignored.", "p-type limit: −2.42 eV, counted from the valence-band top into the gap, and so inside the band. Only with the Fermi level there would interstitial Rh (3+) cost nothing. This is in the growth that favours p-type doping most, with chemical potentials, counted from the elements at 0 K, of −1.95 eV for Na, −1.26 eV for Rh and −1.10 eV for O, in equilibrium with O₂ gas at 1000 K and 1 bar and solid Na₂RhO₃ (structure by analogy). The limit depends on how stable solid Na₂RhO₃ really is, for which only a predicted structure was used.", "In that growth, with the Fermi level at the valence-band top, the formation energies, in the order in which the donors would pin it, are 7.25 eV for interstitial Rh (3+), 2.95 eV for interstitial Na (+), 6.27 eV for Rh on Na (2+), 6.45 eV for interstitial Rh (2+, spin 1/2), 3.88 eV for Rh on Na (+, spin 1/2), 4.16 eV for Na on O (+), 4.71 eV for O on Rh (+), 6.30 eV for Rh on O (+, spin 1) and 6.53 eV for interstitial Rh (+, spin 1). Where a defect costs more at a greater charge, by these energies it never takes that charge with the Fermi level in the gap. Interstitial Rh (3+) has 2 O at 1.90 Å, 1 Rh at 2.22 Å and 1 Na at 2.25 Å.", "n-type limit: 1.08 eV, counted from the conduction-band bottom into the gap. With the Fermi level there, the Na vacancy (−) and Na on Rh (2−) cost nothing. This is in the growth that favours n-type doping most, with chemical potentials, counted from the elements at 0 K, of −1.74 eV for Na, 0.00 eV for Rh and −1.83 eV for O, in equilibrium with elemental Rh.", "In that growth, with the Fermi level at the conduction-band bottom, the formation energies, in the order in which the acceptors would pin it, are −1.08 eV for the Na vacancy (−), −2.16 eV for Na on Rh (2−), −0.91 eV for Na on Rh (−, spin 1/2), −1.17 eV for the Rh vacancy (3−), −0.64 eV for the Rh vacancy (2−, spin 1/2), 2.43 eV for O on Rh (3−), 2.85 eV for O on Na (3−), 2.29 eV for O on Na (2−, spin 1/2), 2.78 eV for O on Rh (2−, spin 1/2), 3.24 eV for interstitial O (2−), 2.53 eV for O on Na (−), 3.21 eV for interstitial O (−, spin 1/2), 3.75 eV for O on Rh (−, spin 1) and 4.16 eV for Rh on O (−). Where a defect costs more at a greater charge, by these energies it never takes that charge with the Fermi level in the gap. Around the Na vacancy (−), its 6 nearest O (at first 2.36 Å away) move about 0.05 Å outwards.", "The O vacancy (2+), the O vacancy (+), O on Na (+), O on Rh (3+), O on Rh (2+), Na on O (3+), Na on O (2+), Rh on O (3+) and Rh on O (2+) are left out, since each doesn't hold that charge here, and takes electrons from the valence band or from distant atoms. O on Rh (5−), O on Rh (4−), Na on O (−), Rh on O (3−) and Rh on O (2−) are left out, since each doesn't hold that charge here, and gives electrons to the conduction band or to distant atoms. Whether a defect holds a charge was tested only in PBEsol or r²SCAN, so a state that is left out might be held with the Fermi level between r²SCAN's band edge and HSE06's. The p-type limit lies beyond r²SCAN's own band edge, so such a state could pin the Fermi level sooner. A hole or an electron in a wide orbital that is made of a band's own states is taken to move with that band's edge from r²SCAN to HSE06. The formation energies above include that change, which is 2.02 eV for O on Rh (+), 4.05 eV for Rh on Na (2+) and 1.01 eV for Rh on Na (+, spin 1/2). Far inside a band, a charge state that wasn't calculated can form first. So may one that the defect doesn't hold at the band's edge. Such a limit can therefore be too hopeful, by up to about 1 eV.", "A separate study of Na on Rh found a state at a charge of +1 that isn't counted here. In the same growth it would put the p-type limit at 1.24 eV, so the one that is given may be too hopeful."]}, "run_times": {"this_property": ["Our DFT code, r²SCAN single point (4 atoms, 256 k-points): 4 s on 4 vCPUs (Intel Xeon).", "Our DFT code, HSE06 single point with band energies (4 atoms, 256 k-points, bands at 3 k-points): 19 s on 16 vCPUs (Intel Xeon).", "Our DFT code, r²SCAN single point with band energies (4 atoms, 500 k-points, bands at 4 k-points): 5 s on 4 vCPUs (Intel Xeon).", "Our DFT code, r²SCAN DFPT Γ-point phonons, permittivity and Born charges with their ground state (4 atoms, 432 k-points, further k-points of its own for the field's response): 22 s on 4 vCPUs (AMD EPYC).", "pydefect, finite-size charge corrections, 90 runs: 2 to 4 s each on 4 vCPUs, summing to 4.0 min.", "Its runs, timed or not, include those on the perfect crystal, and any on an element, but not those behind its hull of competing phases."]}}